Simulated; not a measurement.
{"formula": "Mg4MoRh5", "space_group": "P4/mmm", "property": "orbital make-up of the electronic states", "method": {"name": "r²SCAN, with Löwdin's projections of the states", "program": "our DFT code", "known_error": "In our tests on 61 crystals, our DFT code and VASP agreed within 0.05 eV on a centre and 1 point on a share nine times in ten, but another choice of orbitals often changes a share by 10 to 60% of itself, and typically moves a centre by 0.1 eV, or by 0.3 for an early metal's d and 0.7 for a metal's p."}, "notes": ["Our DFT code projects the states on free atoms' orbitals, made orthogonal by Löwdin's method, and our own script averages over energy, so counts and shares are approximate.", "A shell's centre is the mean energy of the middle 80% of its filled states, over all its element's atoms, and its marks are the means around their 10% and 90% points. Its count includes its share of the bonds, so a formally empty shell has one too.", "Energies are from the Fermi level, and states are counted down to −12 eV, or −17 for Mo 4d. A shell may have gaps between its marks, so its centre is a mean and needn't be a level. Weight in a distant band can pull a mark far out, and the centre too.", "Densities of states are of both spins, and are converged to about 5%, except beside narrow peaks and in dips. Those at the Fermi level are averaged over about 0.1 eV, so beside a steep edge they take in its tail.", "The rest of the states lies in shells that aren't named, such as most elements' outer s, or in no orbital, as between the atoms. Most metals' empty p shells aren't projected on, so their neighbours' counts and shares take in part of that weight."], "values": {"filled_shells": {"Mo 4d": {"electrons_per_atom": 5.1, "centre_eV": -2.93, "lower_mark_eV": -5.0, "upper_mark_eV": -0.3}, "Rh 4d": {"electrons_per_atom": 8.7, "centre_eV": -2.24, "lower_mark_eV": -4.1, "upper_mark_eV": -0.7}}, "states_at_the_fermi_level_per_eV_per_atom": 0.53, "mean_states_per_eV_per_atom_in_ranges_from_the_fermi_level": {"−1.5 to 0 eV": 1.13, "−0.3 to 0 eV": 0.65, "0 to 0.3 eV": 0.51, "0 to 1.5 eV": 0.5}, "shares_at_the_fermi_level_percent": {"Rh 4d": 53, "Mo 4d": 24, "the rest": 23}, "states_at_the_fermi_level_per_eV_per_atom_of_its_element": {"Mo 4d": 1.29, "Rh 4d": 0.56}}, "structure": {"cell": {"a": 3.021, "c": 16.039}, "sites": [["Mg", "2g", 0, 0, 0.2069], ["Mg", "2g", 0, 0, 0.4019], ["Mo", "1a", 0, 0, 0], ["Rh", "1d", 0.5, 0.5, 0.5], ["Rh", "2h", 0.5, 0.5, 0.1017], ["Rh", "2h", 0.5, 0.5, 0.3031]], "relaxed_in": "r²SCAN", "starting_structure": "a calculated one from the Alexandria database"}, "ground_state": {"method": "r²SCAN", "program": "our DFT code", "energy_above_hull_meV_per_atom": 74, "magnetic_order": "none"}, "notes_on_the_results": {"notes": ["Within 1.5 eV of the Fermi level the density of states, per eV and atom and averaged over about 0.1 eV, is highest (1.62) at −1.00 eV. Within 1.5 eV of the Fermi level it is lowest (0.32) at +0.75 eV."]}, "run_times": {"this_property": ["Our DFT code, r²SCAN single point with density of states (10 atoms, 432 k-points, 1,936-point k-mesh for the density of states): 20 s on 16 vCPUs (AMD EPYC)."]}}